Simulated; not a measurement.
{"formula": "W10O29", "space_group": "P2/m", "property": "relaxed structure and formation energy", "method": {"name": "r²SCAN", "program": "our DFT code", "known_error": "On oxides and halides in our tests, it missed measured formation enthalpies by 0.07 eV per atom and volumes by 1% on average. Its competing phases and elements may have used any of our builds. Put on one zero, their energies agreed within 0.13 meV per atom in nine of ten, but about one magnetic run in fifty ended in another state."}, "notes": ["The values with spin–orbit coupling rest on a further run, with no atom moved. All the others leave it out. In our tests on six compounds, our DFT code and VASP differed by 0.01 eV per atom on average in the coupling's effect on the formation energy.", "The hull is built from a list of measured and predicted phases of these elements, in the same method. Most of those were relaxed by a learned potential and then loosely by DFT, which in a few left the potential's cell as it was.", "In our tests the cohesive energies of 22 transition metals missed by 0.4 eV per atom on average, and a compound carries its elements' errors in proportion.", "The states at the Fermi level are averaged over about 0.1 eV.", "A label such as W1 counts that element's sites, in the structure's order.", "The formation energy is relative to bcc W and O₂ molecules.", "Our list of phases has no other structure of this formula, so none was compared."], "structure": {"cell": {"a": 12.075, "b": 3.776, "c": 23.702, "beta": 94.38}, "sites": [["W", "2m", 0.0167, 0, 0.824], ["W", "2m", 0.1133, 0, 0.329], ["W", "2m", 0.1441, 0, 0.9739], ["W", "2m", 0.1767, 0, 0.6195], ["W", "2m", 0.2345, 0, 0.4856], ["W", "2m", 0.2728, 0, 0.1232], ["W", "2m", 0.308, 0, 0.7735], ["W", "2m", 0.3999, 0, 0.2755], ["W", "2m", 0.4351, 0, 0.9254], ["W", "2m", 0.4748, 0, 0.5683], ["O", "1a", 0, 0, 0], ["O", "1d", 0.5, 0, 0], ["O", "2m", 0.0359, 0, 0.6385], ["O", "2m", 0.0506, 0, 0.2591], ["O", "2m", 0.0827, 0, 0.8956], ["O", "2m", 0.1248, 0, 0.5321], ["O", "2m", 0.1254, 0, 0.1538], ["O", "2m", 0.1626, 0, 0.7909], ["O", "2m", 0.1706, 0, 0.4164], ["O", "2m", 0.2089, 0, 0.0507], ["O", "2m", 0.251, 0, 0.6869], ["O", "2m", 0.2582, 0, 0.3122], ["O", "2m", 0.2915, 0, 0.9486], ["O", "2m", 0.3209, 0, 0.5745], ["O", "2m", 0.3341, 0, 0.2061], ["O", "2m", 0.37, 0, 0.8449], ["O", "2m", 0.4013, 0, 0.4792], ["O", "2m", 0.4171, 0, 0.1029], ["O", "2m", 0.4558, 0, 0.7428], ["O", "2m", 0.4664, 0, 0.3621], ["O", "2n", 0.0193, 0.5, 0.818], ["O", "2n", 0.1127, 0.5, 0.3382], ["O", "2n", 0.1449, 0.5, 0.9733], ["O", "2n", 0.1805, 0.5, 0.6107], ["O", "2n", 0.2534, 0.5, 0.4886], ["O", "2n", 0.2703, 0.5, 0.1282], ["O", "2n", 0.3089, 0.5, 0.7661], ["O", "2n", 0.4009, 0.5, 0.2844], ["O", "2n", 0.4374, 0.5, 0.9226], ["O", "2n", 0.4737, 0.5, 0.562]], "relaxed_in": "r²SCAN", "before_relaxation": {"source": "a measured one from the Crystallography Open Database", "space_group": "P2/m", "cell": {"a": 12.1, "b": 3.78, "c": 23.4, "beta": 95}, "sites": [["W", "2m", 0.019, 0, 0.822], ["W", "2m", 0.11, 0, 0.331], ["W", "2m", 0.147, 0, 0.974], ["W", "2m", 0.178, 0, 0.618], ["W", "2m", 0.24, 0, 0.483], ["W", "2m", 0.273, 0, 0.128], ["W", "2m", 0.308, 0, 0.771], ["W", "2m", 0.403, 0, 0.28], ["W", "2m", 0.437, 0, 0.923], ["W", "2m", 0.47, 0, 0.568], ["O", "1a", 0, 0, 0], ["O", "1d", 0.5, 0, 0], ["O", "2m", 0.034, 0, 0.643], ["O", "2m", 0.046, 0, 0.255], ["O", "2m", 0.083, 0, 0.898], ["O", "2m", 0.105, 0, 0.525], ["O", "2m", 0.127, 0, 0.153], ["O", "2m", 0.163, 0, 0.796], ["O", "2m", 0.175, 0, 0.407], ["O", "2m", 0.21, 0, 0.051], ["O", "2m", 0.243, 0, 0.694], ["O", "2m", 0.257, 0, 0.306], ["O", "2m", 0.292, 0, 0.948], ["O", "2m", 0.313, 0, 0.578], ["O", "2m", 0.338, 0, 0.204], ["O", "2m", 0.372, 0, 0.847], ["O", "2m", 0.4, 0, 0.474], ["O", "2m", 0.418, 0, 0.103], ["O", "2m", 0.452, 0, 0.745], ["O", "2m", 0.467, 0, 0.356], ["O", "2n", 0.019, 0.5, 0.822], ["O", "2n", 0.11, 0.5, 0.331], ["O", "2n", 0.147, 0.5, 0.974], ["O", "2n", 0.178, 0.5, 0.618], ["O", "2n", 0.24, 0.5, 0.483], ["O", "2n", 0.273, 0.5, 0.128], ["O", "2n", 0.308, 0.5, 0.771], ["O", "2n", 0.403, 0.5, 0.28], ["O", "2n", 0.437, 0.5, 0.923], ["O", "2n", 0.47, 0.5, 0.568]]}}, "values": {"formation_energy_eV_per_atom": -2.309, "energy_above_hull_meV_per_atom": 4, "cohesive_energy_eV_per_atom": 6.46, "band_gap_eV": 0.0, "states_at_fermi_level_per_eV_per_atom": 0.1, "unenhanced_sommerfeld_coefficient_mJ_per_K2_per_mol_of_atoms": 0.23, "density_g_per_cm3": 7.1, "volume_Å3_per_atom": 13.82, "magnetic_order": "none", "formation_energy_with_spin_orbit_eV_per_atom": -2.296, "band_gap_with_spin_orbit_eV": 0.0, "states_at_fermi_level_with_spin_orbit_per_eV_per_atom": 0.1, "dimensions_of_bonding": 3, "is_polar": false, "nearest_neighbours_Å": {"W–O": 1.74}, "neighbours": {"W1, W2, W3, W4, W6, W7, W8 and W9": "6 O at 1.77 to 2.15 Å [WO₆ octahedron, uneven bonds, angles 72 to 101°]", "W5 and W10": "6 O (5 at 1.74 to 2.03 and 1 at 2.23 to 2.28 Å) [WO₆ octahedron, uneven bonds, angles 71 to 107°]", "O1, O2, O5, O7, O8, O10, O12, O13, O16, O18, O19, O21, O22, O23, O24, O25, O26, O27, O28, O29 and O30": "2 W at 1.80 to 2.01 Å (166 to 180° apart)", "O3, O4, O9, O11, O15 and O20": "2 W (1 at 1.74 to 1.79 and 1 at 2.01 to 2.15 Å) (169 to 178° apart)", "O6": "2 W at 1.79 and 2.12 Å (115° apart)", "O14": "3 W (1 at 1.88, 1 at 2.11 and 1 at 2.28 Å)", "O17": "3 W (1 at 1.94, 1 at 2.03 and 1 at 2.23 Å)"}, "shortest_distances_of_other_pairs_Å": {"W–W": 3.3}, "lowest_mixture_of_other_formulas": [{"formula": "W9O26", "space_group": "P2/c", "share_of_atoms": 0.897, "formation_energy_eV_per_atom": -2.314, "structure_is_by_analogy": true}, {"formula": "WO3", "space_group": "Pbcn", "share_of_atoms": 0.103, "formation_energy_eV_per_atom": -2.313, "structure_is_from": "the Materials Project"}], "energy_above_that_mixture_meV_per_atom": 4}, "measured": ["Measured at an unlisted temperature: a = 12.100 Å, b = 3.780 Å, c = 23.400 Å and β = 95.00° (Arkiv foer Kemi 1, 513, 1949; COD 1538317). The relaxed volume is 1.1% larger. In the measured cell, the relaxed fractional coordinates put every atom within 0.28 Å of its measured place. One W atom's nearest neighbours in the measured crystal include O at 1.88 Å, and in the relaxed one those two lie 2.15 Å apart.", "Measured: density 7.16 g/cm³ (monoclinic, X-ray density).", "Measured: density 7.15 g/cm³ (β-tungsten oxide (WO2.9), monoclinic).", "Measured: formation enthalpy -16200 kJ/mol for W20O58 (monoclinic).", "Measured: formation enthalpy -16200 kJ/mol for W20O58, or -2.15 eV/atom (monoclinic).", "Measured: volume 13.67 Å³/atom (diffraction)."], "notes_on_the_results": {"notes": ["DFT reaches this structure both by itself and after a learned potential has taken the relaxation's first steps. No distortion of lower symmetry was looked for, except any that an order of spins or orbitals brings, so the crystal may be unstable against one.", "In r²SCAN+U the crystal comes out ferromagnetic instead.", "Through its 6 O, each W shares edges with 0 to 2 W, and corners with 4 to 6 W (W–O–W 149 to 180°).", "The relaxed crystal is itself among the listed phases, one from the Materials Project, and the Materials Project or the COD lists a sample in its space group.", "No lower state came from starting with parallel or opposed spins.", "Its Fermi level lies about 0.6 eV above a gap of about 1.2 eV, with 4 electrons between them for every 78 atoms."]}, "run_times": {"relaxation_and_ground_state": ["The learned potential PET-MAD, first guess at the structure, which DFT may not use (78 atoms): 38 s on 4 vCPUs (AMD EPYC).", "Our DFT code, r²SCAN single point, 4 runs: from 4 s (78 atoms, 10 k-points, spin-polarised) to 6 s (78 atoms, 108 k-points) on one H100 GPU, summing to 18 s.", "Our DFT code, r²SCAN single point, 17 runs (78 atoms, light settings): from 27 s (16 k-points) to 6.0 min (16 k-points, spin-polarised) on 4 vCPUs, summing to 37 min.", "Our DFT code, r²SCAN single point, 6 runs (spin-polarised, light settings): from 21 s (78 atoms, 16 k-points) to 2.2 min (156 atoms, 8 k-points) on 16 vCPUs, summing to 7.5 min.", "Our DFT code, r²SCAN relaxation, 2 runs (78 atoms): 5 s (21 k-points, 9 steps) and 9 s (42 k-points, 15 steps) on one H100 GPU.", "Our DFT code, r²SCAN single point with band energies (78 atoms, 48 k-points, bands at 98 k-points): 2.3 min on 16 vCPUs (Intel Xeon).", "Our DFT code, r²SCAN single point with density of states (78 atoms, 24 k-points, 192-point k-mesh for the density of states): 59 s on 16 vCPUs (AMD EPYC).", "Our DFT code, r²SCAN+SOC single point with density of states (78 atoms, 24 k-points, 192-point k-mesh for the density of states): 10 s on one H100 GPU.", "Together these used 5.4 vCPU-hours and 41 s of an H100."]}}